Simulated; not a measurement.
{"formula": "Ba3In8Sn3", "space_group": "Immm", "property": "Mössbauer parameters", "of": {"nucleus": "119Sn"}, "method": {"name": "r²SCAN", "program": "dft", "known_error": "In our tests its isomer shifts missed 27 measured ones by 0.12 mm/s on average, and its splittings were typically a quarter off, and too large for tin(II)."}, "notes": ["The parameters are for atoms at rest. Velocities are for the γ ray of 23.87 keV. The splitting has the sign of eQVzz, for the excited level's tabulated quadrupole moment Q of −132 mb (Stone, IAEA, INDC(NDS)-0833, 2021). A site's number counts its element's sites in the structure's order.", "The isomer shift is against CaSnO₃ or SnO₂, from the density at the nucleus by a straight line that is fitted to the measured shifts of 27 sites. How well it ranks similar crystals hasn't been tested.", "Spin–orbit coupling is left out, which can move the gradients at and beside In and Sn. In our tests it moved some heavy elements' by next to nothing, and Bi's in Bi₂Se₃ by over half.", "Where the asymmetry is near 1, the signs and Vzz's axis say little.", "The remaining notes are on the crystal's structure and ground state.", "r²SCAN puts grey tin, the reference for Sn, about 0.1 eV per atom too far below white tin, the metal (against the real difference in Mehl et al., arXiv:2010.07168). So a metal's formation energy can be about 0.1 eV too high for each Sn atom, as our fit to measured intermetallics also finds, with a wide scatter. That changes its energy above the hull only where elemental Sn is a competing phase."], "structure": {"cell": {"a": 5.052, "b": 11.381, "c": 14.804}, "sites": [["Ba", "2a", 0, 0, 0], ["Ba", "4i", 0, 0, 0.3189], ["In", "8l", 0, 0.2695, 0.1479], ["In", "8l", 0, 0.372, 0.3358], ["Sn", "2d", 0.5, 0, 0.5], ["Sn", "4h", 0, 0.2144, 0.5]], "relaxed_in": "r²SCAN", "starting_structure": "a calculated one from the Alexandria database"}, "values": {"sites": {"Sn1": {"isomer_shift_mm_per_s": 2.82, "quadrupole_splitting_mm_per_s": 1.43, "Vzz_1e21_V_per_m2": 14.9, "asymmetry": 0.99}, "Sn2": {"isomer_shift_mm_per_s": 2.57, "quadrupole_splitting_mm_per_s": 0.96, "Vzz_1e21_V_per_m2": -10.9, "asymmetry": 0.62, "Vzz_axis": "along b"}}, "mean_isomer_shift_mm_per_s": 2.65}, "ground_state": {"method": "r²SCAN", "program": "dft", "energy_above_hull_meV_per_atom": 55, "magnetic_order": "none"}, "notes_on_the_results": {"notes": ["At Sn1 the asymmetry is so near 1 that the quadrupole splitting and Vzz have no sign.", "By Löwdin's projections, Sn1's valence shell holds 1.60 s and 2.31 p electrons, of which the p orbital along the axis of Vzz holds 0.89 electrons, and the two across it 0.71 each on average; Sn2's valence shell holds 1.48 s and 2.45 p electrons, of which the p orbital along the axis of Vzz holds 0.92 electrons, and the two across it 0.77 each on average. These counts move charge from anions to cations, so they compare only between sites with like neighbours, and to about 0.03 electron. In our tests an imbalance of under 0.2 electron followed the gradient poorly. In a few test crystals an s electron was worth about +3.6 mm/s of shift, and a p electron −0.4."]}, "run_times": {"this_property": ["r²SCAN single point with electric field gradients, 2 runs (14 atoms): 14 s (432 k-points) and 19 s (288 k-points) on 16 vCPUs.", "r²SCAN single point (14 atoms, 288 k-points): 18 s on 16 vCPUs (AMD EPYC).", "Together these used 14 vCPU-minutes."]}}